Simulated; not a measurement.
{"formula": "CuMgRhF6", "space_group": "P4_2nm", "property": "relaxed structure and formation energy", "method": {"name": "r²SCAN", "program": "dft", "known_error": "On oxides and halides in our tests, it missed measured formation enthalpies by 0.07 eV per atom and volumes by 1% on average. Its competing phases and elements may have used any of our builds. Put on one zero, their energies agreed within 0.13 meV per atom in nine of ten, but about one magnetic run in fifty ended in another state."}, "notes": ["A learned potential took the relaxation's first steps, and DFT finished it. No distortion of lower symmetry was looked for, except any that an order of spins or orbitals brings, so the crystal may be unstable against one.", "The hull is built from a list of measured and predicted phases of these elements, in the same method. Most of those were relaxed by a learned potential and then loosely by DFT, which in a few left the potential's cell as it was.", "In our tests the cohesive energies of 22 transition metals missed by 0.4 eV per atom on average, and a compound carries its elements' errors in proportion.", "A label such as F1 counts that element's sites, in the structure's order.", "The formation energy is relative to fcc Cu, hcp Mg, fcc Rh and F₂ molecules.", "Our list of phases has no other structure of this formula, so none was compared.", "r²SCAN puts Cu's and Ag's filled d levels too high, so such a compound's gap is typically 1 to 2 eV too narrow, and can close."], "caution": "Some of these results are doubtful; see the notes after them.", "values": {"formation_energy_eV_per_atom": -2.317, "energy_above_hull_meV_per_atom": 109, "cohesive_energy_eV_per_atom": 4.13, "band_gap_eV": 0.52, "gap_is_direct": false, "least_direct_gap_eV": 0.53, "density_g_per_cm3": 4.75, "volume_Å3_per_atom": 11.83, "magnetic_order": "none", "dimensions_of_bonding": 3, "is_polar": true, "nearest_neighbours_Å": {"Mg–F": 1.99, "Rh–F": 2.02, "Cu–F": 2.08}, "neighbours": {"Cu": "6 F (2 at 2.08, 2 at 2.10 and 2 at 2.14 Å) [CuF₆ octahedron, angles 79 to 101°]", "Mg": "6 F (2 at 1.99, 2 at 2.01 and 2 at 2.04 Å) [MgF₆ octahedron, angles 77 to 100°]", "Rh": "6 F (2 at 2.02, 2 at 2.03 and 2 at 2.04 Å) [RhF₆ octahedron, angles 78 to 99°]", "F1": "1 Rh at 2.03 Å, 1 Mg at 2.04 Å and 1 Cu at 2.08 Å", "F2": "1 Mg at 2.01 Å, 1 Rh at 2.02 Å and 1 Cu at 2.10 Å", "F3": "1 Mg at 1.99 Å, 1 Rh at 2.04 Å and 1 Cu at 2.14 Å"}, "shortest_distances_of_other_pairs_Å": {"Cu–Mg": 3.13, "Cu–Rh": 3.17, "Mg–Rh": 3.17}, "lowest_mixture_of_other_formulas": [{"formula": "CuF2", "space_group": "P2_1/c", "share_of_atoms": 0.333, "formation_energy_eV_per_atom": -1.833, "structure_is_from": "the Materials Project"}, {"formula": "MgF2", "space_group": "P4_2/mnm", "share_of_atoms": 0.333, "formation_energy_eV_per_atom": -3.835, "structure_is_from": "the Materials Project"}, {"formula": "RhF3", "space_group": "R-3c", "share_of_atoms": 0.296, "formation_energy_eV_per_atom": -1.811, "structure_is_from": "the Materials Project"}, {"formula": "Rh", "share_of_atoms": 0.037}], "energy_above_that_mixture_meV_per_atom": 109}, "structure": {"cell": {"a": 4.743, "c": 9.465}, "sites": [["Cu", "2a", 0, 0, 0], ["Mg", "2a", 0, 0, 0.3308], ["Rh", "2a", 0, 0, 0.6656], ["F", "4c", 0.1903, 0.1903, 0.4995], ["F", "4c", 0.1988, 0.1988, 0.1718], ["F", "4c", 0.2032, 0.2032, 0.8253]], "relaxed_in": "r²SCAN", "before_relaxation": {"source": "a calculated one from the Alexandria database", "space_group": "P4_2nm", "cell": {"a": 4.82, "c": 9.594}, "sites": [["Cu", "2a", 0, 0, 0], ["Mg", "2a", 0, 0, 0.3298], ["Rh", "2a", 0, 0, 0.6645], ["F", "4c", 0.1899, 0.1899, 0.4977], ["F", "4c", 0.1977, 0.1977, 0.1699], ["F", "4c", 0.2027, 0.2027, 0.8256]]}}, "notes_on_the_results": {"notes": ["With a gap as narrow as this crystal's, r²SCAN can put the wrong valley lowest, as it does in Ge.", "Through its 6 F, Cu shares edges with 1 Mg and 1 Rh, and corners with 4 Mg and 4 Rh. Through its 6 F, Mg shares edges with 1 Cu and 1 Rh, and corners with 4 Cu and 4 Rh. Through its 6 F, Rh shares edges with 1 Cu and 1 Mg, and corners with 4 Cu and 4 Mg.", "No moments survive from a start with parallel spins.", "The band gap is indirect, from Z to A. The least direct gap lies at A."]}, "run_times": {"relaxation_and_ground_state": ["The learned potential PET-MAD, first guess at the structure, which DFT may not use (18 atoms): 18 s on 4 vCPUs (Intel Xeon).", "r²SCAN single point, 3 runs (18 atoms): from 25 s (192 k-points) to 61 s (75 k-points, spin-polarised) on 4 vCPUs (AMD EPYC), summing to 1.9 min.", "r²SCAN relaxation (18 atoms, 100 k-points, 7 steps): 14 s on 16 vCPUs (AMD EPYC).", "r²SCAN single point with band energies (18 atoms, 100 k-points, bands at 66 k-points): 12 s on 16 vCPUs (AMD EPYC).", "r²SCAN single point with band energies (18 atoms, 100 k-points, bands at 30 k-points): 24 s on 4 vCPUs (AMD EPYC).", "Together these used 17 vCPU-minutes."]}}